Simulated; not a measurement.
{"formula": "MgCd3", "space_group": "P6_3/mmc", "property": "Seebeck coefficient against doping and temperature", "of": {"carriers": "holes"}, "method": {"name": "Boltzmann equation at a constant relaxation time, on HSE06's bands with spin–orbit coupling, as our own script fitted them to its levels and r²SCAN's", "program": "The DFT code and BoltzTraP2 26.3.1", "known_error": "In our tests on five undoped semimetals at 300 K, it had the wrong sign in two, and missed the measured coefficients by 8 to 79 μV/K, while it gave another, Fe₂VAl, a false gap of about 1 eV. In later tests with the DFT code on ScAs and WSi₂, whose bands overlap by over 1 eV, it had the right signs, and missed their small coefficients by up to 7 μV/K. Our only test on a doped crystal whose bands overlap by over 0.1 eV in r²SCAN was Cu₃SbSe₄, which is really a semiconductor, and there it missed measured coefficients by up to 370 μV/K."}, "notes": ["Each mass is that of one parabolic band with as many holes and the same conductivity or Seebeck coefficient. Those are of the holes alone, and count the undoped crystal's own among them.", "The values without an axis are for grains of all orientations side by side.", "While one sign of carrier conducts, the coefficient depends on how the relaxation time changes with energy, and not on its length. The second set of values has scattering in proportion to the density of states, which in doped crystals missed measurements by more, nearly always falling short, and sometimes had the wrong sign. Among undoped semimetals it had the measured sign in CoSi, NbP, NbAs, TaAs and ScAs, but on r²SCAN's bands not in Fe₂VAl.", "Doping only moves the Fermi level in the static crystal's bands, which is crude at 10²¹ per cm³. Phonon drag and polarons are left out, and whether the crystal can be so doped or so heated isn't calculated."], "caution": "Some of these results are doubtful; see the notes after them.", "values": {"seebeck_coefficient_microvolt_per_K": null}, "structure": {"cell": {"a": 6.308, "c": 4.879}, "sites": [["Mg", "2c", "1/3", "2/3", 0.25], ["Cd", "6h", 0.833, 0.666, 0.25]], "relaxed_in": "r²SCAN", "starting_structure": "a measured one from the Crystallography Open Database"}, "ground_state": {"method": "r²SCAN", "program": "dft", "energy_above_hull_meV_per_atom": 0, "magnetic_order": "none"}, "notes_on_the_results": {"notes": ["The interpolation misses further points by about 16 meV, which is more than our check allows. So the figures are only a guide, and aren't counted as this crystal's values.", "The bands are r²SCAN's, corrected by a fit to HSE06's own levels at 51 k-points. Near the edges the fit misses a point that is left out of it by about 15 meV, on average.", "The bands have an overlap of 1.92 eV, against an overlap of 1.84 eV in r²SCAN with spin–orbit coupling. A narrow gap or an overlap can change much with the method, and these results with it.", "Within 0.3 eV of their top, the valence bands have maxima at a point near k = (0.49, 0.03, 0.08) (10 valleys), at a point near k = (0.21, 0.21, 0) (6 valleys, 0.04 eV lower) and at a point near k = (0.5, 0, 0.1) (6 valleys, 0.28 eV lower). Here k is in the reciprocal axes of the conventional cell. Valleys with a barrier of under 15 meV between them count as one.", "BoltzTraP2 interpolated the bands from 687 k-points that symmetry leaves distinct, and misses further points in and around the overlap by about 16 meV.", "If the real crystal has a gap, even HSE06 may leave it too narrow or closed, since the structure was relaxed without one, which can move the bonds that set it.", "The undoped crystal's own electrons and holes change the coefficient by 10 μV/K or more up to 10²⁰ per cm³ at 300 K, up to 10²¹ at 600 K and up to 10²¹ at 900 K, and the second set's often at heavier doping and lower temperature too. Those values, of which some even have their sign reversed, hang on the overlap, and on giving electrons and holes the same relaxation time.", "The undoped values hang on the overlap, and the coefficient above all on the assumption that electrons and holes have the same relaxation time. At 600 and 900 K the two sets disagree even in its sign, so the bands alone don't settle it.", "No doping that was calculated gives the coefficient the carriers' own sign, so they have no power factor."]}, "run_times": {"this_property": ["r²SCAN+SOC single point with band energies, 12 runs (8 atoms, 441 k-points): from 12 s (bands at 9 k-points) to 28 s (bands at 88 k-points) on 16 vCPUs (AMD EPYC), summing to 4.2 min.", "Gaussian-process model of a hybrid's correction to the bands, 4 runs: 1 to 2 s each on 4 vCPUs (AMD EPYC), summing to 7 s.", "HSE06+SOC single point with band energies, 4 runs (8 atoms, 36 k-points, light settings): from 96 s (bands at 9 k-points) to 1.9 min (bands at 12 k-points) on 16 vCPUs (AMD EPYC), summing to 6.8 min.", "BoltzTraP2, band interpolation and Boltzmann transport (8 atoms, 11 bands, 687 irreducible k-points): 37 s on 4 vCPUs (AMD EPYC).", "BoltzTraP2, band interpolation and search for valleys (8 atoms, 11 bands, 687 irreducible k-points): 33 s on 4 vCPUs (AMD EPYC).", "Together these used 3.0 vCPU-hours."]}}